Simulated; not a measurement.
{"formula": "SrSc2O4", "space_group": "C2/c", "property": "elastic stiffness", "method": {"name": "r²SCAN, from the stresses under strains of about 1% with the atoms relaxed, at 0 K", "program": "dft", "known_error": "In our tests of r²SCAN on semiconductors and insulators without moments, the bulk modulus was typically 6% from the measured one (167 crystals), and the shear modulus 4%, mostly too high (57)."}, "notes": ["The constants are the independent ones, in Voigt's notation, with x along a and y in the plane of a and b.", "The first three moduli are a polycrystal's, as Hill's means of Reuss's and Voigt's bounds, and they give the sound speeds and the Debye temperature. The hydrostatic bulk modulus is a single crystal's, in the limit of zero pressure. The minimum conductivity is Cahill's estimate of what vibrations alone would carry in the same solid fully disordered, at high temperature, and isn't the crystal's.", "An elastically stable crystal can still have unstable vibrations.", "The remaining notes are on the crystal's structure and ground state.", "The gap in r²SCAN is typically 20 to 30% too narrow, by our tests."], "caution": "The crystal's structure or ground state is in some doubt; see the notes after the results.", "structure": {"cell": {"a": 9.683, "b": 5.715, "c": 20.298, "beta": 90.32}, "sites": [["Sr", "4e", 0, 0.3787, 0.25], ["Sr", "8f", 0.1645, 0.1195, 0.6453], ["Sc", "8f", 0.0035, 0.3738, 0.4297], ["Sc", "8f", 0.1642, 0.1251, 0.947], ["Sc", "8f", 0.1688, 0.1229, 0.8054], ["O", "4a", 0, 0, 0], ["O", "4e", 0, 0.9498, 0.25], ["O", "8f", 0.0536, 0.336, 0.8756], ["O", "8f", 0.1242, 0.1467, 0.3796], ["O", "8f", 0.1521, 0.45, 0.9974], ["O", "8f", 0.1687, 0.3072, 0.1252], ["O", "8f", 0.2172, 0.3998, 0.7487]], "relaxed_in": "r²SCAN", "starting_structure": "a calculated one from the Alexandria database"}, "values": {"bulk_modulus_GPa": 135, "shear_modulus_GPa": 65.8, "young_modulus_GPa": 170, "poisson_ratio": 0.29, "elastically_stable": true, "elastic_constants_GPa": {"C11": 267, "C12": 108, "C13": 77.0, "C22": 217, "C23": 63.9, "C33": 242, "C44": 42.5, "C55": 64.4, "C66": 74.4, "C15": -4.1, "C25": -2.6, "C35": -2.1, "C46": 0.6}, "density_g_per_cm3": 4.28, "hydrostatic_bulk_modulus_GPa": 134, "bulk_modulus_bounds_GPa": [134, 136], "shear_modulus_bounds_GPa": [63.6, 68.1], "universal_anisotropy_index": 0.36, "bulk_over_shear_modulus": 2.05, "young_moduli_along_x_y_z_GPa": [204, 168, 214], "linear_compressibilities_along_x_y_z_per_TPa": [1.76, 2.91, 2.81], "longitudinal_sound_speed_km_per_s": 7.21, "transverse_sound_speed_km_per_s": 3.92, "mean_sound_speed_km_per_s": 4.37, "debye_temperature_K": 549, "minimum_lattice_thermal_conductivity_W_per_m_K": 1.5}, "measured": ["Measured on SrSc2O4 (Pnma): density 4.59 g/cm³."], "ground_state": {"method": "r²SCAN", "program": "dft", "energy_above_hull_meV_per_atom": 29, "magnetic_order": "none"}, "notes_on_the_results": {"notes": ["The remaining notes are on the crystal's structure and ground state.", "The crystal lies 29 meV per atom above another structure of this formula, one from the Materials Project in space group Pnma."]}, "run_times": {"this_property": ["r²SCAN relaxation in a fixed cell for the elastic constants, 9 runs (42 atoms, 30 k-points): from 23 s (4 steps) to 52 s (7 steps) on 16 vCPUs (AMD EPYC), summing to 5.8 min."]}}